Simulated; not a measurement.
{"formula": "Sr2Zn5Sn3", "space_group": "P4mm", "property": "optical response and colour of a metal", "method": {"name": "r²SCAN", "program": "dft", "known_error": "In our tests on 21 metals, its reflectance near 633 nm missed the measured one by 4 percentage points in the median, but by 19 to 28 in copper, TiN and AuAl₂, and in an earlier test by 38 in VN."}, "notes": ["The spectrum is that of independent particles, without local fields or spin–orbit coupling. The free electrons' damping isn't calculated, but taken as 0.1 eV. The transitions between bands are smeared by 0.1 eV, and their lifetimes, which would smooth peaks and dips, are left out.", "A reflectance is a flat surface's at normal incidence, and the colour is that of its mirror reflection in daylight. They and ε are means over polarisations. The film is free-standing and has that mean ε, and the sunlight is AM1.5G. The sphere is far smaller than the wavelength, and a value for a range is a mean over photon energy.", "The lowest plasmon is taken as the first energy at which ε₁ rises through zero with an ε₂ under 2, or under 5 if that zero is sharp. The strongest peak of energy loss can lie far higher. Over 8 eV ε₁ often grazes zero, so the plasmon can be many eV wide, and another zero could have counted. Its energy hasn't been tested against measurement."], "structure": {"cell": {"a": 4.485, "c": 11.551}, "sites": [["Sr", "1a", 0, 0, 0], ["Sr", "1b", 0.5, 0.5, 0.4911], ["Zn", "1a", 0, 0, 0.3741], ["Zn", "2c", 0.5, 0, 0.2645], ["Zn", "2c", 0.5, 0, 0.7426], ["Sn", "1a", 0, 0, 0.6073], ["Sn", "1b", 0.5, 0.5, 0.1267], ["Sn", "1b", 0.5, 0.5, 0.876]], "relaxed_in": "r²SCAN", "starting_structure": "a guess, made by putting other elements into another crystal's structure, and relaxing or resizing it with learned potentials"}, "values": {"unscreened_plasma_energy_of_free_electrons_eV": 4.21, "least_unscreened_plasma_energy_over_polarisations_eV": 2.35, "polarisation_of_plasmon_and_onset": "across c", "lowest_plasmon_eV": 12.13, "interband_onset_eV": null, "reflectance_percent": {"450 nm": 54, "550 nm": 57, "633 nm": 55, "650 nm": 54}, "permittivity_at_633_nm": {"ε1": 4.0, "ε2": 25}, "interband_ε2": {"0.5 eV": 24, "0.75 eV": 26, "1 eV": 21, "1.25 eV": 21, "1.5 eV": 23, "2 eV": 24, "3 eV": 17, "5 eV": 5.4}, "colour_CIELAB": {"L*": 80, "a*": -2, "b*": 1, "C*": 2}, "sunlight_absorbed_by_an_opaque_piece_percent": 43, "daylight_through_a_10_nm_film_percent": 19, "width_of_hyperbolic_range_eV": 0.08, "absorption_of_a_small_sphere_in_water_um2_per_um3": {"400 to 700 nm": 12, "700 to 1350 nm": 6.2}, "mean_interband_ε2_from_800_to_2500_nm": 23}, "ground_state": {"method": "r²SCAN", "program": "dft", "energy_above_hull_meV_per_atom": 41, "magnetic_order": "none"}, "notes_on_the_results": {"notes": ["The free electrons' plasma energy is 4.21 eV (4.9 across c and 2.4 along c). The plasmon is given for light polarised across c, where the crystal conducts best. That polarisation's ε₁ first rises through zero at 1.30 eV, but with an ε₂ of 11 that is too damped to count as a plasmon. The lowest zero that is sharp, or has little loss, is the plasmon at 12.13 eV.", "For light polarised across c, the ε₂ of the transitions between bands is already over 1 at 0.3 eV, the lowest energy that is looked at, so no onset is given. A clear window, in which it stays under 1 just above the plasmon, is looked for only where the plasmon lies under 5 eV.", "At 633 nm, by axis, ε is 8.1 + 22i across c and −4.2 + 30i along c. Depending on the polarisation, it reflects 51% across c and 62% along c, a contrast of 11 points.", "Between 0.5 and 5 eV, a small sphere of it in water absorbs with its most prominent peak at 1.28 eV, where its cross-section for each volume is 8.4 μm² per μm³ and ε is −0.72 + 11i for the polarisation that absorbs most. By 5 eV that cross-section has risen further, to 92. The sphere's plasmon needs ε₁ near −3.5 and a small ε₂.", "From 0.50 eV to 0.58 eV the crystal is hyperbolic: ε₁ is negative for one polarisation and positive for another, and in both larger in size than ε₂. The loss matters least at 0.55 eV, where ε is −64 + 33i across c and 38 + 35i along c. Its lower end is set by the positive ε₁, and just beyond it ε is 31 + 32i along c. Its upper end is set by the positive ε₁, and just beyond it ε is 40 + 40i along c.", "The remaining notes are on the crystal's structure and ground state.", "Another structure of this formula, one from Alexandria in space group Ibam, lies 21 meV per atom below the crystal."]}, "run_times": {"this_property": ["r²SCAN single point with independent-particle optics (10 atoms, 256 k-points, 128-point k-mesh for the optics, 138 bands, k·p interpolation between the k-points): 1.9 min on 4 vCPUs (AMD EPYC)."]}}